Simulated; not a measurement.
{"what": "Modifying a surface, as before an etch: added H, on Ge(111), with one H on each top Ge atom", "coverage": "6 H atoms in the cell, which is 4.8 per nm², or 2/3 for each (1×1) cell of the unreconstructed face", "series": "The coverage changes, through 2, 4, 6, 8 and 12 in the cell.", "method": "Plane-wave PAW DFT in our DFT code, with a smooth cutoff centred on 570 eV, a Γ-centred 3×3 mesh, a dipole correction, and Gaussian smearing of 0.02 eV, extrapolated to zero. Slabs and gases were relaxed in r²SCAN+rVV10. RPBE, rev-vdW-DF2 and HSE06 are single points on the r²SCAN+rVV10 structures and lattice, and of those only rev-vdW-DF2 has dispersion. The cell keeps the untreated lattice, so a modified layer can be strained. Energies have no zero-point, thermal or spin–orbit terms, and none is a barrier. Each slab's energy had a search for lower electronic states, spin-polarised ones included (a lighter one in HSE06). Each gas is the lowest of a few shapes, in each functional's own lowest spin, which needn't be the measured ground state.", "starting_surface": "Ge₅₄H₁₈, over 124.7 Å². The slab was cut from the bulk crystal, with 3 bilayers and an H-capped back. The lowest bilayer and its H are held.", "search": "Basin hopping with short anneals, on the learned potentials PET-MAD-XS and PET-MAD-S (1.6), which have no spin, tried 8,388 structures, with the added atoms on the surface, in its bonds and beneath it. From the lowest, 200 more were tried on another learned potential. The lowest structures on like materials and at a neighbouring coverage (after a further search) were also tried here, first on a learned potential. The structure shown was missed by this coverage's own search, and made from the lowest on a material with other elements of the same groups. The surface's own atoms could move, but none was added or lost. A structure didn't count if a molecule had come off (but for a hydride that hydrogen bonds hold), if two like added atoms had bonded, if one lay among the held atoms, or if it stood over 6 Å above the starting top. DFT calculated 21 of them and relaxed 9, with PET-MAD-S choosing the optimiser's steps. The lowest in this cell needn't be the real surface's form, nor one that it can reach.", "known_errors": "This kind's check against measurements passed for structures, and missed for energies and levels. In r²SCAN+rVV10, 25 bond lengths of adatoms on metals, Si and Ge were off by a mean 1.3% (0.03 Å), and the commonest site was right in all 30 layers, though for I on Ni(100) the lowest structure was a rebuilt one, and not the measured overlayer. It overbound H, O, Cl and I on metals by a mean 12% of the bond to the free atom (0.41 eV in 14 cases, against a mark of 8%), and by 28% in the four with a halogen. On those 14, rev-vdW-DF2 erred by 12% and RPBE by 5%. They take the lowest calculated coverage, which can be below the measured one. In r²SCAN+rVV10, eight changes of a work function, ionisation energy or electron affinity were off by a mean 38% (0.51 eV, against a mark of 25%), and 11 of 12 measured signs were right. The largest error was 87% (2.6 eV), for O on diamond, where the search found a rebuilt layer that the real surface needn't have. No binding energy was checked on a semiconductor. Against nine measured enthalpies of reactions among main-group gases, the bare electronic energies were off by a mean 2% (0.16 eV) in r²SCAN+rVV10, 8% in RPBE, 5% in rev-vdW-DF2 and 2% in HSE06. Against four of tungsten's fluorides, which also lack spin–orbit coupling, r²SCAN+rVV10 overbound by a mean 7% (0.9 eV). Removal energies haven't been checked against measurements, and aren't etch rates. They can jump by several eV between coverages, with how well the hole heals. Of about 1,600 whose remaining atoms another calculation also reached, a fifth were over 10% lower with the rest in its lowest known form. RPBE's removal energies can be far below the others'. In one test each on Si, TiN and HfO₂, relaxing the slabs in RPBE at its own volume raised them by 1, 5 and 19% (up to 0.65 eV), which closed under a fifth of that difference. A second search, twice as hard and from another seed, ended over 0.05 eV a cell above or below the first in 3 of 78 plain overlayers, and in 33 of 76 rebuilt layers. Those 33 differed by a median 3% of the mean reaction energy (0.04 eV), and four by over 10%. On the same structures and one k-point, VASP differed from our DFT code by a mean 0.7% in both 173 reaction energies (0.01 eV) and 100 removal energies (0.03 eV). Lower structures can still have been missed. A rebuilt layer's shift of levels depends on the structure that its search ended in, which all the methods share. In 76 such layers a second search moved it by a mean 22% (0.24 eV) in r²SCAN+rVV10, and by up to 2 eV, with a change of sign. It moved 78 plain overlayers' shifts by a mean 4%, and seven of those by 0.05 to 0.5 eV.", "lowest_structure_in_r²SCAN+rVV10": "Back bonds broken in the cell: 4. Added atoms that lie beneath a neighbour: 0. Atoms other than H, N, O, S and halogens that lie over 1.2 Å from the starting places that they best match: 1 Ge (up to 5.6 Å; 1 lifted by over 1.5 Å, and at most 3.2). New bonds among the surface's own atoms: 1 Ge–Ge.", "reaction_energies_eV (negative is downhill)": [{"reaction": "1/2 H₂(g) → H(surface)", "mean_from_the_starting_surface": {"r²SCAN+rVV10": 0.21, "RPBE": 0.27, "rev-vdW-DF2": 0.24, "HSE06": 0.21}, "methods_on_its_sign": "they agree", "mean_from_4_to_6_in_the_cell": {"r²SCAN+rVV10": 0.09, "RPBE": 0.16, "rev-vdW-DF2": 0.11, "HSE06": 0.11}}, {"reaction": "H(g) → H(surface)", "mean_from_the_starting_surface": {"r²SCAN+rVV10": -2.13, "RPBE": -2.01, "rev-vdW-DF2": -2.19, "HSE06": -2.06}, "methods_on_its_sign": "they agree"}], "taking_off_an_atom": {"about": "The energy to take one atom of the surface into the gas, alone or with ligands from within 5 Å. PET-MAD-S ranked up to 12 unlike atoms that have enough within that reach, mostly with only their own and the nearest others, and DFT relaxed what the easiest of those left behind. That had no further search, so each value is an upper bound on its reaction's energy in this cell. A lone atom was taken from a modified site. Bonds and moves are net changes, since a like atom can drop into the hole. Only these products were tried.", "from_this_surface": [{"leaves_as": "GeH₃(g)", "its_unpaired_electrons_in_r²SCAN+rVV10": 1, "energy_eV": {"r²SCAN+rVV10": 2.85, "RPBE": 2.06, "rev-vdW-DF2": 2.45, "HSE06": 2.86}, "methods_on_the_sign": "they agree", "bonds_cut": {"Ge–Ge": 1}, "its_ligands": "It had 3 of its 3 ligands already.", "atoms_tried": 12, "largest_move_of_the_rest_Å": 0.51, "doubts": ["Some of these results are doubtful; see the notes after them."], "notes_on_the_results": {"doubts": ["It has little or no gap in r²SCAN+rVV10, and the mesh was chosen for a slab with one."]}}, {"leaves_as": "GeH₂(g)", "its_unpaired_electrons_in_r²SCAN+rVV10": 0, "energy_eV": {"r²SCAN+rVV10": 2.43, "RPBE": 1.85, "rev-vdW-DF2": 2.18, "HSE06": 2.15}, "methods_on_the_sign": "they agree", "bonds_cut": {"Ge–Ge": 1, "Ge–H": 1}, "net_bonds_gained_by_the_rest": {"Ge–H": 1}, "its_ligands": "It had 2 of its 2 ligands already.", "atoms_tried": 12, "largest_move_of_the_rest_Å": 2.03}, {"leaves_as": "GeH₄(g)", "its_unpaired_electrons_in_r²SCAN+rVV10": 0, "energy_eV": {"r²SCAN+rVV10": 2.11, "RPBE": 1.3, "rev-vdW-DF2": 1.68, "HSE06": 1.92}, "methods_on_the_sign": "they agree", "bonds_cut": {"Ge–Ge": 1, "Ge–H": 1}, "its_ligands": "It had 3 of its 4 ligands, and took 1 from other atoms.", "atoms_tried": 12, "largest_move_of_the_rest_Å": 0.51, "doubts": ["Some of these results are doubtful; see the notes after them."], "with_the_rest_in_its_lowest_known_form": {"about": "Another calculation reached a lower structure of the remaining atoms, by taking GeCl₂ off the surface with added HCl (2 in the cell). Getting there from this one may take several hops, which weren't calculated.", "energy_eV": {"r²SCAN+rVV10": 0.25, "RPBE": -0.02, "rev-vdW-DF2": 0.29, "HSE06": 0.04}}, "notes_on_the_results": {"doubts": ["It has little or no gap in r²SCAN+rVV10, and the mesh was chosen for a slab with one."]}}], "from_the_starting_surface": [{"leaves_as": "GeH(g)", "its_unpaired_electrons_in_r²SCAN+rVV10": 1, "energy_eV": {"r²SCAN+rVV10": 5.63, "RPBE": 4.2, "rev-vdW-DF2": 4.74, "HSE06": 5.51}, "methods_on_the_sign": "they agree", "bonds_cut": {"Ge–Ge": 3}, "its_ligands": "It had 1 of its 1 ligand already.", "atoms_tried": 2, "largest_move_of_the_rest_Å": 0.19, "doubts": ["Some of these results are doubtful; see the notes after them."], "notes_on_the_results": {"doubts": ["It has little or no gap in r²SCAN+rVV10, and the mesh was chosen for a slab with one."]}}]}, "the_modified_layer": {"about": "All in r²SCAN+rVV10, as means over each group. For the surface's own atoms, two numbers are the values before and after the modification. Bonds are judged by distance. A back bond joins two of the starting surface's atoms, other than H and terminal groups, and counts as broken once it's 25% longer or another atom has gone into it. ICOHP (more negative for a stronger covalent bond, and not a bond energy) and the bond order ICOBI come from our DFT code's own, still provisional projection, and compare only between bonds of the same elements. Bader's charges are left out where their basins are in doubt. Löwdin's depend on the projection, and show only trends.", "added_atoms": [{"atoms": "6 H, bonded to 1 Ge", "height_over_those_Å": 0.51, "Bader_charge_e": -0.31, "Löwdin_charge_e": -0.04, "H–Ge": {"length_Å": 1.527, "ICOHP_eV": -6.11, "ICOBI": 0.94}}], "lowest_and_highest_added_atom_over_the_starting_top_Å": [-3.27, 1.45], "mean_distance_to_the_nearest_like_added_atom_Å": {"H": 2.19}, "the_surface's_atoms": [{"atoms": "4 Ge, bonded to 1 H of the added atoms", "rise_Å": 0.2, "Bader_charge_e": [0.24, 0.55], "change_of_Löwdin_charge_e": 0.07, "back_bonds_an_atom": {"before": 3.2, "kept": 2.2, "broken": 1.0}, "kept_back_bonds": {"to": "Ge", "length_Å": [2.442, 2.427], "ICOHP_eV": [-5.27, -5.35], "ICOBI": [0.899, 0.917]}}, {"atoms": "1 lifted Ge, bonded to 2 H of the added atoms", "rise_Å": 3.23, "Bader_charge_e": [0.0, 0.97], "change_of_Löwdin_charge_e": 0.24, "back_bonds_an_atom": {"before": 4.0, "kept": 0.0, "broken": 4.0, "new": {"Ge": 1.0}}}], "broken_back_bonds_in_the_cell": 4}, "levels_eV": {"about": "The edges are the highest filled and lowest empty levels on the mesh, from the vacuum over the top face. The whole slab's are often states of its untreated back, so the upper half's take only levels with a third or more of their weight above about the starting slab's middle, and can jump by 1 eV or more as a level crosses that share. They are a thin slab's, which may be surface states, and aren't the bulk's ionisation energy or electron affinity.", "edges": {"r²SCAN+rVV10": {"before": {"whole_slab": [-4.54, -3.73], "upper_half": [-4.54, -3.73]}, "after": {"whole_slab": [-4.63, -3.72], "upper_half": [-4.63, -3.72]}}, "HSE06": {"before": {"whole_slab": [-4.7, -3.52], "upper_half": [-4.7, -3.52]}, "after": {"whole_slab": [-4.81, -3.52], "upper_half": [-4.81, -3.52]}}}, "rise_of_the_vacuum_level_over_the_held_atoms'_potential": {"r²SCAN+rVV10": 0.05, "RPBE": 0.05, "rev-vdW-DF2": 0.04, "HSE06": 0.06}}, "other_structures": {"others_that_r²SCAN+rVV10_relaxed_to_within_0.01_to_0.2_eV_a_cell": 1, "some_with_other_sites_or_bonds (which needn't be the next lowest)": [{"r²SCAN+rVV10_energy_above_this_one_eV_a_cell": 0.08, "added_atoms": "6 H bonded to 1 Ge. Broken bonds of the surface's own: 3."}]}, "structure": {"about": "Relaxed in r²SCAN+rVV10, in Cartesian Å, and without its 27 deepest atoms.", "cell": [[12.0, 0.0, 0.0], [-6.0, 10.392, 0.0], [0.0, 0.0, 30.0]], "added": ["H 6.08 4.86 13.82", "H 7.30 2.70 13.76", "H 10.00 2.27 11.29", "H 9.04 0.60 11.27", "H 10.95 0.61 11.24", "H 10.00 1.16 9.10"], "others": ["H 4.81 2.72 13.82", "Ge 6.05 3.44 13.28", "H -5.23 9.95 12.53", "H 1.20 9.93 12.52", "H -2.00 4.40 12.52", "H 1.99 3.46 12.38", "H 4.00 6.94 12.38", "H 0.03 6.91 12.35", "H 4.00 0.03 12.35", "H 7.98 6.91 12.35", "Ge -2.00 3.78 11.11", "Ge 1.73 10.24 11.11", "Ge -5.74 10.24 11.10", "Ge 6.00 3.46 10.86", "Ge 2.00 3.46 10.84", "Ge 4.00 6.93 10.84", "Ge 0.02 6.92 10.81", "Ge 4.00 0.02 10.81", "Ge 7.98 6.92 10.81", "Ge 4.00 4.62 10.06", "Ge -2.00 8.08 10.06", "Ge 2.00 1.16 10.05", "Ge 6.00 8.08 10.05", "Ge 0.00 4.62 10.05", "Ge 2.00 8.08 10.05", "Ge 6.00 1.16 10.04", "Ge 7.99 4.62 10.04", "Ge -2.00 8.08 7.62", "Ge 4.00 4.62 7.62", "Ge 6.00 8.09 7.61", "Ge 1.99 1.15 7.61", "Ge -0.01 4.61 7.61", "Ge 2.00 8.09 7.61", "Ge 6.01 1.15 7.61", "Ge 8.01 4.61 7.61", "Ge 10.00 1.16 7.56", "Ge 2.00 5.77 6.80", "Ge 6.00 5.77 6.80", "Ge 4.00 2.31 6.80", "Ge -4.00 9.24 6.79", "Ge -2.00 5.78 6.79", "Ge 0.00 9.24 6.79", "Ge 0.00 2.31 6.79", "Ge 4.00 9.23 6.79", "Ge 8.00 2.31 6.79"]}, "run_times": ["r²SCAN+rVV10 relaxation of the starting surface in our DFT code, with other functionals' single points (72 atoms): 608 s on 16 vCPUs (AMD EPYC).", "r²SCAN+rVV10 relaxations of a gas in our DFT code, with other functionals' single points, 6 runs (1 to 5 atoms): 29 to 582 s each on 8 vCPUs (AMD EPYC, Intel Xeon).", "relaxations with the treatment undone, on the learned potential PET-MAD-S (1.6): 30 s on 16 vCPUs (AMD EPYC 9755).", "r²SCAN+rVV10 relaxations of the surfaces that products leave behind, in our DFT code, with other functionals' single points, 2 runs (70 to 73 atoms): 3,005 to 9,030 s each on 16 vCPUs (AMD EPYC, AMD EPYC 9755).", "HSE06 single points in our DFT code, from r²SCAN+rVV10's states (70 atoms): 98 s on one H200.", "a look for atoms to remove, on the learned potential PET-MAD-S (1.6), 2 runs: 20 to 37 s each on 16 vCPUs (AMD EPYC, Intel Xeon).", "basin hopping on the learned potentials PET-MAD-XS and PET-MAD-S (1.6), 3 runs (78 atoms): 926 to 1,015 s each on 16 vCPUs (AMD EPYC, Intel Xeon).", "random changes to structures, with no calculation: 6 s on 4 vCPUs (AMD EPYC).", "relaxations with a learned potential, and not DFT, 3 runs (78 atoms): 1 to 23 s each on one shared H100.", "r²SCAN+rVV10 relaxations of a coverage's candidates in our DFT code, with other functionals' single points, 2 runs (78 atoms): 1,115 to 3,840 s each on 16 vCPUs (Intel Xeon, Intel Xeon 6975P-C).", "HSE06 single points in our DFT code, from r²SCAN+rVV10's states (78 atoms): 155 s on one H100."]}